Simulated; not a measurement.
{"formula": "Pd2HfAl", "space_group": "Fm-3m", "property": "sound speeds, the Debye temperature, and rough estimates of the thermal conductivity", "method": {"name": "Christoffel's equation for sound, starting from the crystal as relaxed in PBEsol", "program": "dft", "run_in": "PBEsol", "by_quantity": ["Debye temperature, longitudinal speed of sound, transverse speed of sound: PBEsol, from the elastic constants"], "in_general": "The elastic constants, from strained cells in the ground state's own method, give the speeds and the Debye temperature. Cahill's model gives the conductivity of a glass, and Slack's formula a rough one for the crystal, with no scattering calculated and the anharmonicity guessed from Poisson's ratio. In our test on 51 measured crystals, with r²SCAN's elastic constants, Slack's was typically off by a factor of 2.6, either way. The ground state's own program gives the stresses. Our own scripts fit the elastic constants to them, and apply the published formulas."}, "caution": "Some of these results are doubtful; see the notes after them.", "values": {"longitudinal_sound_speed_of_a_polycrystal_in_km/s": 4.29, "shear_sound_speed_of_a_polycrystal_in_km/s": 1.38, "Debye_mean_of_the_sound_speeds_in_km/s": 1.57, "highest_sound_speed_in_any_direction_in_km/s": 4.33, "lowest_sound_speed_in_any_direction_in_km/s": 1.26, "acoustic_impedance_of_a_polycrystal_in_MRayl": 46.4, "Debye_temperature_from_the_elastic_constants_in_K": 186, "least_lattice_thermal_conductivity_at_300_K_by_Cahill's_model_in_W/(m_K)": 0.57, "lattice_thermal_conductivity_at_300_K_by_Slack's_formula_in_W/(m_K)": null}, "structure": {"cell": {"a": 6.355}, "sites": [["Pd", "8c", 0.25, 0.25, 0.25], ["Hf", "4a", 0, 0, 0], ["Al", "4b", 0.5, 0.5, 0.5]], "relaxed_in": "PBEsol", "starting_structure": "a calculated one from the Materials Project"}, "notes_on_the_results": {"notes": ["Sound, from the elastic constants by the DFT code's PBEsol: in a polycrystal 4.29 km/s lengthwise and 1.38 in shear, from a bulk modulus of 172 GPa, a shear modulus of 20.7 GPa and a density of 10.83 g/cm³. Its acoustic impedance is 46.4 MRayl.", "The three waves' speeds in km/s are 4.24, 1.47 and 1.47 along a. Over all directions they range from 1.26 to 4.33.", "Debye temperature: 186 K, from a mean speed of 1.57 km/s, which is over the single crystal's directions and weights the slowest waves most.", "Cahill's model gives 0.57 W/(m K) at 300 K for the conductivity that its lattice would have as a glass, which is roughly the least that it could have.", "In PBEsol it is a metal, whose electrons carry and scatter heat, so Slack's estimate is left out.", "A strain moves atoms by up to 0.07 Å, so a constant may depend on the strain's size."]}, "run_times": {"this_calculation": ["PBEsol relaxation in a fixed cell for the elastic constants, 2 runs (4 atoms, 17×17×17 k-mesh): 19 s (4 steps) and 63 s (5 steps) on 16 vCPUs (AMD EPYC).", "PBEsol relaxation in a fixed cell for the elastic constants (4 atoms, 17×17×17 k-mesh, 1 step): 8 s on 4 vCPUs (Intel Xeon).", "PBEsol single point for the elastic constants (4 atoms, 17×17×17 k-mesh): 6 s on 4 vCPUs (Intel Xeon).", "Together these used 23 vCPU-minutes."]}}